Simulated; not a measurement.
{"material": "RhSb on InGaP₂(001)", "family": "metallic compounds on III–V and II–VI semiconductors", "design": {"semiconductor": "InGaP2", "face": "(001)", "contact": "RhSb"}, "name": "RhSb on InGaP₂(001)", "semiconductor": "InGaP2", "semiconductor_face": "(001)", "contact": "RhSb", "contact_structure": "relaxed from COD 9009911", "contact_space_group": "Pnma", "spin": "none, so any magnetic order is left out", "terminating_element": null, "segregated_element": null, "method": "Periodic cells of alternating semiconductor and contact, each with two interfaces and its own orientation of the contact, which takes the strain. The learned potential PET-MAD chose each cell's endings and arrangement. Our DFT code then relaxed all but the semiconductor's middle in r²SCAN (PAW, 480 eV). A barrier joins r²SCAN's Fermi level to the bulk's HSE06 band edges through the electrostatic potential in that middle, with spin–orbit coupling in the valence edge. It and the interface energy are means of the cell's two interfaces. The interface energy is against the bulk semiconductor and the strained contact, whose strain energy is the learned potential's, at the chemical potentials given, which are in the middle of any range that is left free, and against the pure element for any added atoms. That with no reservoir has each cell at the potentials that favour it least, of those that the two crystals allow with the difference between the two mixed elements held as given. A relaxation has settled once its forces are under 0.12 eV/Å and the next step promises under 0.03 eV, or once they are under 0.35 eV/Å and two steps have gained under 0.03 eV.", "check_against_measurements": {"summary": "This method failed its comparison with measurements on such contacts. Against 47 published barriers of cleanly laid contacts on III–V crystals, nearly all pure metals and two on an antimony-covered face, it was 0.30 eV off (root mean square), and 0.19 eV too low on average. The difference between two contacts on one crystal was 0.22 eV off, which is worse than the 0.17 eV of predicting none, though the difference between two semiconductors under one metal did beat that. These compounds, the ordered alloys and interface energies are unchecked. So these values are this method's, and aren't known to be a real contact's.", "properties": {}}, "notes": ["every interface is clean and at 0 K; the search lets the outer 3 to 4 Å of each crystal mix, which for a reactive metal can take up most or all of the contact, as that may be only 11 Å thick", "the search is short and can miss the lowest arrangement, and the barriers have no image lowering or band bending", "the k-mesh is shifted to leave out the zone's centre, so states at a band's very edge aren't sampled; a negative barrier means that the Fermi level lies in the band, and its size is rough", "VASP supplied the band edges' small steps from the k-mesh to the true extrema, and the spin–orbit shift", "the two mixed elements' chemical potentials differ as the energies of formation of InP and GaP do, or as nearly as the contact allows", "InGaP₂ is an ordered crystal, which stands for the alloy with equal parts"], "caution": "Some of these results are doubtful; see the notes after them.", "electron_barrier_eV": 0.93, "hole_barrier_eV": 0.8, "hse06_band_gap_eV": 1.73, "interface_energy_J_per_m2": 0.74, "interface_energy_with_no_reservoir_J_per_m2": 1.2, "values_are": "means over the cells", "cells_without_a_result": 0, "barrier_standard_error_eV": 0.07, "barrier_standard_error_is": "from the 0.14 eV by which such a contact's cells usually scatter", "chemical_potentials_against_the_elements_eV": {"In": -0.35, "Ga": -0.64, "P": -0.35, "Rh": -0.52, "Sb": -0.52}, "cells": [{"contact_face": "(001)", "contact_strains_percent": [3.1, 0.1], "area_angstrom2": 96.1, "formula": "Ga24In24P54Rh49Sb43", "electron_barrier_eV": 1.05, "hole_barrier_eV": 0.68, "interface_energy_J_per_m2": 0.86, "rough_electron_barriers_at_the_semiconductors_upper_and_lower_faces_from_the_field_in_its_middle_eV": [1.11, 0.99], "k_mesh": [4, 2, 1], "largest_force_eV_per_angstrom": 0.067, "relaxation_settled": true, "thickest_mixed_layer_angstrom": 2.0, "contact_atoms": 92, "contact_atoms_over_3.6_angstrom_from_the_semiconductors": 65, "structure_from_the_learned_potential": {"lattice_angstrom": [[8.004, 0.0, 0.0], [0.0, 12.006, 0.0], [2.86, 2.5, 41.973]], "species": ["Rh", "Rh", "Rh", "Rh", "Sb", "Sb", "Sb", "Sb", "Sb", "Sb", "Sb", "Sb", "Rh", "Rh", "Rh", "Rh", "Rh", "Rh", "Rh", "Rh", "P", "P", "P", "P", "P", "In", "In", "In", "In", "Rh", "In", "In", "P", "P", "P", "P", "P", "P", "Ga", "Ga", "Ga", "Ga", "Ga", "Ga", "P", "P", "P", "P", "P", "P", "In", "In", "In", "In", "In", "In", "P", "P", "P", "P", "P", "P", "Ga", "Ga", "Ga", "Ga", "Ga", "Ga", "P", "P", "P", "P", "P", "P", "In", "In", "In", "In", "In", "In", "P", "P", "P", "P", "P", "P", "Ga", "Ga", "Ga", "Ga", "Ga", "Ga", "P", "P", "P", "P", "P", "P", "In", "In", "In", "In", "In", "In", "P", "P", "P", "P", "P", "P", "Ga", "Ga", "Ga", "Ga", "Ga", "Ga", "P", "P", "P", "P", "P", "P", "Sb", "Sb", "Sb", "Rh", "Rh", "Rh", "Rh", "P", "Rh", "Rh", "Rh", "Rh", "Sb", "Sb", "Sb", "Sb", "Sb", "Sb", "Sb", "Sb", "Rh", "Rh", "Rh", "Rh", "Rh", "Rh", "Rh", "Rh", "Sb", "Sb", "Sb", "Sb", "Sb", "Sb", "Sb", "Sb", "Rh", "Rh", "Rh", "Rh", "Rh", "Rh", "Rh", "Rh", "Sb", "Sb", "Sb", "Sb", "Sb", "Sb", "Sb", "Sb", "Rh", "Rh", "Rh", "Rh", "Rh", "Rh", "Rh", "Rh", "Sb", "Sb", "Sb", "Sb", "Sb", "Sb", "Sb", "Sb", "Rh", "Rh", "Rh", "Rh"], "cartesian_positions_angstrom": [[7.135, 0.738, -15.44], [3.135, 0.754, -15.396], [3.13, 6.771, -15.313], [7.192, 6.754, -15.303], [1.132, 11.12, -14.724], [5.156, 11.04, -14.671], [1.152, 5.065, -14.624], [5.123, 5.178, -14.46], [7.121, 2.547, -13.569], [3.018, 2.519, -13.449], [3.211, 8.698, -13.394], [7.51, 8.547, -13.335], [0.86, 0.831, -12.663], [4.805, 0.623, -12.615], [3.43, 6.285, -12.397], [6.899, 6.082, -12.387], [5.448, 9.783, -12.345], [1.399, 10.152, -12.32], [5.208, 3.633, -12.278], [1.01, 3.965, -12.144], [1.159, 6.242, -11.688], [6.856, 11.716, -11.698], [2.803, 11.858, -11.669], [5.247, 7.566, -11.624], [7.0, 4.21, -10.96], [3.322, 4.257, -10.529], [5.735, 1.775, -10.134], [1.622, 1.781, -10.116], [1.986, 9.201, -9.89], [2.113, 6.47, -9.72], [6.041, 9.994, -9.731], [6.2, 6.252, -9.479], [3.794, 2.001, -8.464], [7.774, 1.952, -8.428], [3.918, 10.0, -8.348], [3.942, 6.04, -8.295], [0.077, 9.962, -8.273], [0.386, 6.141, -8.28], [-0.083, 0.009, -7.051], [0.042, 4.008, -7.132], [0.084, 8.039, -6.897], [3.864, 12.022, -7.069], [4.006, 3.977, -7.048], [4.077, 8.06, -6.965], [5.897, -0.0, -5.753], [6.04, 3.997, -5.769], [6.071, 8.0, -5.667], [1.906, 12.014, -5.716], [2.006, 3.981, -5.74], [2.098, 8.011, -5.659], [6.003, 10.005, -4.164], [6.003, 2.001, -4.164], [6.003, 6.003, -4.164], [2.001, 10.005, -4.164], [2.001, 2.001, -4.164], [2.001, 6.003, -4.164], [8.004, 10.005, -2.616], [0.0, 2.001, -2.616], [0.0, 6.003, -2.616], [4.002, 10.005, -2.616], [4.002, 2.001, -2.616], [4.002, 6.003, -2.616], [0.0, 0.0, -1.308], [0.0, 4.002, -1.308], [0.0, 8.004, -1.308], [4.002, 12.006, -1.308], [4.002, 4.002, -1.308], [4.002, 8.004, -1.308], [6.003, 0.0, 0.0], [6.003, 4.002, 0.0], [6.003, 8.004, 0.0], [2.001, 12.006, 0.0], [2.001, 4.002, 0.0], [2.001, 8.004, 0.0], [6.003, 10.005, 1.549], [6.003, 2.001, 1.549], [6.003, 6.003, 1.549], [2.001, 10.005, 1.549], [2.001, 2.001, 1.549], [2.001, 6.003, 1.549], [8.004, 10.005, 3.098], [0.0, 2.001, 3.098], [0.0, 6.003, 3.098], [4.002, 10.005, 3.098], [4.002, 2.001, 3.098], [4.002, 6.003, 3.098], [0.0, 0.0, 4.406], [0.0, 4.002, 4.406], [0.0, 8.004, 4.406], [4.002, 12.006, 4.406], [4.002, 4.002, 4.406], [4.002, 8.004, 4.406], [6.004, -0.076, 5.689], [6.0, 4.098, 5.683], [6.005, 7.987, 5.772], [2.002, 11.929, 5.689], [2.005, 4.098, 5.683], [2.001, 7.986, 5.771], [5.993, 2.023, 7.058], [2.013, 2.022, 7.058], [6.007, 9.975, 7.336], [1.998, 9.973, 7.336], [5.994, 6.006, 7.386], [2.006, 6.006, 7.386], [0.001, 2.058, 8.515], [4.003, 2.011, 8.557], [4.003, 10.002, 8.913], [0.001, 10.008, 8.938], [8.002, 5.909, 8.984], [4.0, 5.921, 9.002], [0.002, 0.182, 9.914], [4.003, 0.131, 9.992], [-0.001, 3.745, 10.182], [4.0, 3.739, 10.176], [0.001, 7.99, 10.347], [4.002, 8.03, 10.376], [1.965, 0.638, 11.197], [6.041, 0.637, 11.195], [6.008, 2.819, 11.415], [1.996, 2.82, 11.417], [6.028, 7.979, 11.74], [1.977, 7.981, 11.74], [4.003, 4.864, 12.667], [0.002, 4.857, 12.688], [4.001, 10.494, 12.678], [5.986, 6.383, 13.442], [2.021, 6.386, 13.44], [1.785, 11.974, 13.429], [6.221, 11.982, 13.43], [-0.002, 10.533, 13.273], [2.022, 3.383, 13.756], [5.973, 3.374, 13.755], [6.169, 9.206, 13.78], [1.828, 9.204, 13.78], [3.997, 1.511, 14.48], [0.003, 1.664, 14.534], [4.004, 7.627, 14.71], [0.0, 7.462, 14.76], [2.026, 5.105, 15.853], [5.978, 5.101, 15.853], [1.988, 11.112, 15.898], [6.016, 11.114, 15.897], [4.003, 9.408, 16.599], [4.0, 3.338, 16.415], [0.0, 9.378, 16.517], [-0.001, 3.385, 16.487], [4.003, 6.384, 17.18], [4.001, 0.362, 17.139], [0.0, 6.357, 17.207], [0.0, 0.387, 17.181], [1.992, 8.124, 17.852], [2.011, 2.114, 17.791], [6.013, 8.124, 17.852], [5.992, 2.114, 17.789], [4.004, 10.551, 19.041], [4.003, 4.508, 18.988], [0.002, 10.541, 19.014], [0.002, 4.497, 19.02], [2.003, 0.284, 19.681], [2.001, 6.271, 19.688], [6.002, 0.283, 19.678], [6.002, 6.272, 19.686], [1.998, 9.282, 20.325], [2.012, 3.275, 20.302], [6.015, 9.282, 20.325], [5.997, 3.275, 20.3], [4.003, 7.529, 20.984], [4.004, 1.514, 20.984], [0.001, 7.521, 20.998], [-0.001, 1.516, 20.98], [2.002, 11.123, 22.184], [2.006, 5.128, 22.169], [6.01, 11.122, 22.184], [6.005, 5.131, 22.165], [4.004, 9.372, 22.847], [4.003, 3.375, 22.82], [0.002, 9.369, 22.862], [-0.006, 3.374, 22.814], [4.01, 6.388, 23.459], [4.01, 0.365, 23.471], [0.009, 6.38, 23.473], [0.004, 0.357, 23.481], [2.005, 8.131, 24.177], [1.996, 2.098, 24.109], [6.008, 8.126, 24.186], [6.01, 2.114, 24.121], [4.012, 10.537, 25.348], [4.015, 4.553, 25.304], [0.015, 10.526, 25.374], [-0.008, 4.546, 25.318], [2.012, 0.268, 25.989], [2.012, 6.241, 25.994], [6.013, 0.281, 25.981], [6.01, 6.245, 26.008]]}, "structure_relaxed_in_r2scan": {"lattice_angstrom": [[8.004, 0.0, 0.0], [0.0, 12.006, 0.0], [2.837, 2.435, 41.981]], "species": ["Rh", "Rh", "Rh", "Rh", "Sb", "Sb", "Sb", "Sb", "Sb", "Sb", "Sb", "Sb", "Rh", "Rh", "Rh", "Rh", "Rh", "Rh", "Rh", "Rh", "P", "P", "P", "P", "P", "In", "In", "In", "In", "Rh", "In", "In", "P", "P", "P", "P", "P", "P", "Ga", "Ga", "Ga", "Ga", "Ga", "Ga", "P", "P", "P", "P", "P", "P", "In", "In", "In", "In", "In", "In", "P", "P", "P", "P", "P", "P", "Ga", "Ga", "Ga", "Ga", "Ga", "Ga", "P", "P", "P", "P", "P", "P", "In", "In", "In", "In", "In", "In", "P", "P", "P", "P", "P", "P", "Ga", "Ga", "Ga", "Ga", "Ga", "Ga", "P", "P", "P", "P", "P", "P", "In", "In", "In", "In", "In", "In", "P", "P", "P", "P", "P", "P", "Ga", "Ga", "Ga", "Ga", "Ga", "Ga", "P", "P", "P", "P", "P", "P", "Sb", "Sb", "Sb", "Rh", "Rh", "Rh", "Rh", "P", "Rh", "Rh", "Rh", "Rh", "Sb", "Sb", "Sb", "Sb", "Sb", "Sb", "Sb", "Sb", "Rh", "Rh", "Rh", "Rh", "Rh", "Rh", "Rh", "Rh", "Sb", "Sb", "Sb", "Sb", "Sb", "Sb", "Sb", "Sb", "Rh", "Rh", "Rh", "Rh", "Rh", "Rh", "Rh", "Rh", "Sb", "Sb", "Sb", "Sb", "Sb", "Sb", "Sb", "Sb", "Rh", "Rh", "Rh", "Rh", "Rh", "Rh", "Rh", "Rh", "Sb", "Sb", "Sb", "Sb", "Sb", "Sb", "Sb", "Sb", "Rh", "Rh", "Rh", "Rh"], "cartesian_positions_angstrom": [[7.203, 0.812, -15.455], [3.16, 0.844, -15.372], [3.149, 6.824, -15.321], [7.239, 6.81, -15.296], [1.155, 11.124, -14.786], [5.18, 11.092, -14.716], [1.184, 5.108, -14.62], [5.15, 5.232, -14.453], [7.156, 2.579, -13.566], [3.08, 2.624, -13.455], [3.213, 8.723, -13.4], [7.508, 8.606, -13.37], [0.996, 0.903, -12.783], [4.838, 0.67, -12.66], [3.369, 6.278, -12.414], [6.92, 6.129, -12.371], [5.467, 9.86, -12.371], [1.399, 10.228, -12.355], [5.248, 3.684, -12.27], [1.053, 4.052, -12.159], [1.156, 6.336, -11.634], [6.86, 11.705, -11.675], [2.842, 11.892, -11.673], [5.214, 7.641, -11.605], [7.033, 4.262, -10.936], [3.366, 4.3, -10.527], [5.732, 1.814, -10.163], [1.628, 1.857, -10.166], [1.953, 9.216, -9.947], [2.116, 6.463, -9.688], [5.987, 9.947, -9.735], [6.217, 6.346, -9.508], [3.787, 1.962, -8.474], [7.774, 1.947, -8.46], [3.883, 9.961, -8.348], [3.997, 5.993, -8.296], [0.049, 9.955, -8.305], [0.37, 6.161, -8.267], [-0.086, 0.004, -7.069], [0.04, 4.013, -7.135], [0.069, 8.053, -6.903], [3.88, 11.993, -7.062], [4.023, 3.95, -7.036], [4.042, 8.028, -6.98], [5.914, -0.002, -5.75], [6.047, 3.996, -5.762], [6.037, 7.999, -5.685], [1.909, 12.009, -5.728], [2.006, 3.98, -5.744], [2.072, 8.015, -5.654], [6.003, 10.005, -4.164], [6.003, 2.001, -4.164], [6.003, 6.003, -4.164], [2.001, 10.005, -4.164], [2.001, 2.001, -4.164], [2.001, 6.003, -4.164], [8.004, 10.005, -2.616], [0.0, 2.001, -2.616], [0.0, 6.003, -2.616], [4.002, 10.005, -2.616], [4.002, 2.001, -2.616], [4.002, 6.003, -2.616], [0.0, 0.0, -1.308], [0.0, 4.002, -1.308], [0.0, 8.004, -1.308], [4.002, 12.006, -1.308], [4.002, 4.002, -1.308], [4.002, 8.004, -1.308], [6.003, 0.0, 0.0], [6.003, 4.002, 0.0], [6.003, 8.004, 0.0], [2.001, 12.006, 0.0], [2.001, 4.002, 0.0], [2.001, 8.004, 0.0], [6.003, 10.005, 1.549], [6.003, 2.001, 1.549], [6.003, 6.003, 1.549], [2.001, 10.005, 1.549], [2.001, 2.001, 1.549], [2.001, 6.003, 1.549], [8.004, 10.005, 3.098], [0.0, 2.001, 3.098], [0.0, 6.003, 3.098], [4.002, 10.005, 3.098], [4.002, 2.001, 3.098], [4.002, 6.003, 3.098], [0.0, 0.0, 4.406], [0.0, 4.002, 4.406], [0.0, 8.004, 4.406], [4.002, 12.006, 4.406], [4.002, 4.002, 4.406], [4.002, 8.004, 4.406], [6.003, -0.066, 5.694], [6.002, 4.072, 5.696], [6.003, 7.968, 5.76], [2.001, 11.94, 5.694], [2.002, 4.072, 5.696], [2.002, 7.968, 5.76], [6.016, 2.008, 7.1], [1.991, 2.008, 7.1], [6.01, 9.969, 7.318], [1.997, 9.969, 7.318], [6.0, 5.99, 7.396], [2.007, 5.99, 7.396], [0.002, 1.937, 8.596], [4.003, 2.005, 8.571], [4.004, 9.973, 8.888], [0.002, 9.936, 8.908], [8.006, 5.898, 8.991], [4.004, 5.941, 9.02], [0.002, 0.027, 10.036], [4.003, 0.104, 9.962], [0.003, 3.71, 10.172], [4.004, 3.742, 10.188], [0.002, 7.958, 10.344], [4.004, 8.024, 10.379], [2.001, 0.67, 11.223], [6.006, 0.67, 11.222], [6.014, 2.839, 11.442], [1.995, 2.84, 11.444], [6.034, 7.948, 11.735], [1.975, 7.947, 11.734], [4.004, 4.919, 12.694], [0.001, 4.947, 12.688], [4.004, 10.558, 12.68], [5.968, 6.446, 13.518], [2.04, 6.444, 13.517], [1.908, 12.081, 13.486], [6.102, 12.084, 13.485], [0.003, 10.687, 12.757], [1.993, 3.396, 13.778], [6.019, 3.392, 13.776], [6.294, 9.301, 13.688], [1.715, 9.298, 13.687], [4.005, 1.572, 14.488], [0.004, 1.642, 14.53], [4.004, 7.738, 14.726], [0.002, 7.544, 14.772], [2.032, 5.167, 15.873], [5.978, 5.166, 15.872], [1.981, 11.127, 15.896], [6.031, 11.126, 15.895], [4.006, 9.453, 16.658], [4.008, 3.34, 16.42], [0.005, 9.413, 16.569], [0.004, 3.39, 16.444], [4.003, 6.408, 17.249], [4.005, 0.37, 17.186], [0.003, 6.377, 17.238], [0.002, 0.384, 17.235], [1.998, 8.156, 17.874], [2.008, 2.124, 17.776], [6.013, 8.157, 17.875], [6.004, 2.122, 17.777], [4.005, 10.568, 19.084], [4.008, 4.506, 18.998], [0.003, 10.549, 19.06], [0.006, 4.499, 19.012], [2.008, 0.322, 19.691], [1.998, 6.286, 19.682], [6.004, 0.32, 19.691], [6.005, 6.286, 19.678], [2.007, 9.296, 20.366], [2.01, 3.293, 20.302], [6.004, 9.3, 20.371], [6.013, 3.287, 20.3], [4.005, 7.516, 20.984], [4.008, 1.518, 20.988], [0.002, 7.515, 21.003], [0.003, 1.517, 20.998], [1.998, 11.144, 22.194], [2.0, 5.142, 22.166], [6.009, 11.146, 22.198], [6.011, 5.146, 22.158], [4.007, 9.364, 22.832], [4.012, 3.384, 22.798], [0.014, 9.358, 22.853], [-0.002, 3.387, 22.815], [4.006, 6.39, 23.456], [3.998, 0.352, 23.483], [0.001, 6.373, 23.497], [-0.001, 0.348, 23.498], [2.01, 8.139, 24.181], [2.002, 2.131, 24.093], [6.009, 8.146, 24.174], [6.006, 2.143, 24.119], [4.012, 10.524, 25.346], [4.028, 4.568, 25.309], [0.017, 10.503, 25.382], [-0.001, 4.535, 25.341], [1.986, 0.284, 25.928], [1.991, 6.258, 25.999], [6.005, 0.301, 25.937], [6.026, 6.278, 25.983]]}}, {"contact_face": "(001)", "contact_strains_percent": [-2.8, -5.6], "area_angstrom2": 64.1, "formula": "Ga15In16P35Rh31Sb24", "electron_barrier_eV": 0.74, "hole_barrier_eV": 0.99, "interface_energy_J_per_m2": 0.58, "rough_electron_barriers_at_the_semiconductors_upper_and_lower_faces_from_the_field_in_its_middle_eV": [0.56, 0.92], "k_mesh": [6, 2, 1], "largest_force_eV_per_angstrom": 0.079, "relaxation_settled": true, "thickest_mixed_layer_angstrom": 1.0, "contact_atoms": 55, "contact_atoms_over_3.6_angstrom_from_the_semiconductors": 32, "structure_from_the_learned_potential": {"lattice_angstrom": [[4.002, 4.002, 0.0], [-8.004, 8.004, 0.0], [0.409, 2.774, 39.108]], "species": ["Sb", "Sb", "Sb", "Sb", "Sb", "Sb", "Rh", "Rh", "Rh", "Rh", "Rh", "Rh", "P", "P", "P", "In", "In", "In", "In", "P", "P", "P", "P", "Ga", "Ga", "Ga", "Ga", "P", "P", "P", "P", "In", "In", "In", "In", "P", "P", "P", "P", "Ga", "Ga", "Ga", "Ga", "P", "P", "P", "P", "In", "In", "In", "In", "P", "P", "P", "P", "Ga", "Ga", "Ga", "Ga", "P", "P", "P", "P", "In", "In", "In", "In", "P", "P", "P", "P", "Ga", "P", "P", "Ga", "Rh", "Ga", "P", "P", "Rh", "Rh", "Rh", "Rh", "Rh", "Rh", "Sb", "Sb", "Sb", "Sb", "Sb", "Sb", "Rh", "Rh", "Rh", "Rh", "Rh", "Rh", "Sb", "Sb", "Sb", "Sb", "Sb", "Sb", "Rh", "Rh", "Rh", "Rh", "Rh", "Rh", "Sb", "Sb", "Sb", "Sb", "Sb", "Sb", "Rh", "Rh", "Rh", "Rh", "Rh", "Rh"], "cartesian_positions_angstrom": [[-1.824, 5.36, -14.85], [-4.546, 8.015, -14.762], [0.982, 2.884, -14.57], [-1.251, 8.533, -13.724], [1.667, 6.208, -13.651], [-3.879, 11.382, -13.507], [-2.92, 4.616, -12.564], [-0.724, 6.176, -12.565], [0.024, 1.736, -12.413], [-3.596, 9.013, -12.426], [-5.153, 6.776, -12.384], [1.443, 4.12, -12.071], [-5.868, 8.889, -11.772], [-2.85, 6.893, -11.815], [-0.813, 3.921, -11.619], [2.132, 5.734, -10.042], [-2.116, 10.002, -10.071], [1.951, 2.514, -9.831], [-1.967, 5.737, -9.702], [-3.994, 10.066, -8.361], [0.12, 6.017, -8.351], [-4.114, 5.921, -8.36], [-0.015, 2.026, -8.294], [-0.028, 7.987, -6.995], [-4.02, 7.995, -7.094], [0.051, 0.026, -7.002], [0.002, 4.02, -7.006], [-2.039, 7.991, -5.729], [-5.969, 8.006, -5.711], [2.02, 4.001, -5.714], [-2.007, 4.013, -5.709], [-2.001, 6.003, -4.164], [-6.003, 6.003, -4.164], [2.001, 2.001, -4.164], [2.001, 6.003, -4.164], [0.0, 6.003, -2.616], [-4.002, 6.003, -2.616], [-4.002, 10.005, -2.616], [0.0, 2.001, -2.616], [0.0, 8.004, -1.308], [-4.002, 8.004, -1.308], [0.0, 0.0, -1.308], [0.0, 4.002, -1.308], [-2.001, 8.004, 0.0], [-6.003, 8.004, 0.0], [2.001, 4.002, 0.0], [-2.001, 4.002, 0.0], [-2.001, 6.003, 1.549], [-6.003, 6.003, 1.549], [2.001, 2.001, 1.549], [2.001, 6.003, 1.549], [0.0, 6.003, 3.098], [-4.002, 6.003, 3.098], [-4.002, 10.005, 3.098], [0.0, 2.001, 3.098], [0.0, 8.004, 4.406], [-4.002, 8.004, 4.406], [0.0, 0.0, 4.406], [0.0, 4.002, 4.406], [-2.004, 7.985, 5.788], [-6.017, 8.105, 5.719], [2.039, 4.032, 5.7], [-2.021, 3.893, 5.669], [-5.979, 6.116, 7.222], [-1.951, 5.843, 7.226], [1.913, 2.109, 7.318], [-1.958, 1.969, 7.362], [-4.001, 5.9, 8.773], [0.008, 5.135, 8.786], [-4.011, 10.015, 8.794], [0.008, 2.856, 8.901], [-3.358, 7.967, 9.837], [-0.902, 8.353, 10.193], [-4.337, 11.287, 10.584], [1.9, 4.94, 10.762], [-0.252, 6.237, 10.765], [0.413, 2.215, 11.401], [-1.817, 4.963, 11.842], [-4.603, 7.942, 11.804], [-4.124, 4.81, 12.32], [-6.856, 7.853, 12.277], [-1.891, 2.759, 12.474], [-5.222, 10.115, 12.382], [-2.533, 7.097, 12.546], [0.405, 4.364, 12.765], [-2.666, 9.545, 13.603], [2.848, 4.418, 13.755], [-0.175, 6.719, 13.865], [-5.984, 8.91, 14.732], [-0.812, 3.455, 14.925], [-3.511, 6.08, 14.787], [-0.269, 1.12, 16.125], [-3.114, 3.803, 16.102], [-5.826, 6.592, 15.998], [1.618, 3.251, 15.917], [-1.195, 5.876, 16.143], [-3.68, 8.452, 15.98], [1.258, 5.486, 17.297], [-1.396, 8.271, 17.32], [-4.139, 10.754, 17.292], [0.671, 2.251, 18.31], [-2.108, 4.799, 18.399], [-4.769, 7.512, 18.322], [0.249, 4.515, 19.606], [-2.403, 7.193, 19.57], [-5.081, 9.84, 19.607], [-1.682, 2.434, 19.584], [-4.411, 5.204, 19.641], [-7.142, 7.901, 19.578], [2.562, 4.146, 20.927], [-0.027, 6.867, 20.836], [-2.762, 9.531, 20.819], [-0.765, 3.439, 21.873], [-3.327, 6.199, 21.894], [-6.086, 8.911, 21.907], [-0.376, 1.16, 23.204], [-3.038, 3.897, 23.144], [-5.778, 6.514, 23.072], [1.485, 3.282, 23.268], [-0.899, 5.758, 23.132], [-3.762, 8.483, 23.114]]}, "structure_relaxed_in_r2scan": {"lattice_angstrom": [[4.002, 4.002, 0.0], [-8.004, 8.004, 0.0], [0.322, 2.735, 38.986]], "species": ["Sb", "Sb", "Sb", "Sb", "Sb", "Sb", "Rh", "Rh", "Rh", "Rh", "Rh", "Rh", "P", "P", "P", "In", "In", "In", "In", "P", "P", "P", "P", "Ga", "Ga", "Ga", "Ga", "P", "P", "P", "P", "In", "In", "In", "In", "P", "P", "P", "P", "Ga", "Ga", "Ga", "Ga", "P", "P", "P", "P", "In", "In", "In", "In", "P", "P", "P", "P", "Ga", "Ga", "Ga", "Ga", "P", "P", "P", "P", "In", "In", "In", "In", "P", "P", "P", "P", "Ga", "P", "P", "Ga", "Rh", "Ga", "P", "P", "Rh", "Rh", "Rh", "Rh", "Rh", "Rh", "Sb", "Sb", "Sb", "Sb", "Sb", "Sb", "Rh", "Rh", "Rh", "Rh", "Rh", "Rh", "Sb", "Sb", "Sb", "Sb", "Sb", "Sb", "Rh", "Rh", "Rh", "Rh", "Rh", "Rh", "Sb", "Sb", "Sb", "Sb", "Sb", "Sb", "Rh", "Rh", "Rh", "Rh", "Rh", "Rh"], "cartesian_positions_angstrom": [[-1.894, 5.344, -14.928], [-4.633, 7.775, -14.833], [1.068, 2.785, -14.524], [-1.245, 8.486, -13.678], [1.816, 6.272, -13.61], [-4.048, 11.374, -13.289], [-2.904, 4.629, -12.603], [-0.601, 6.108, -12.678], [0.146, 1.775, -12.275], [-3.552, 8.994, -12.426], [-5.043, 6.719, -12.394], [1.54, 4.196, -12.037], [-5.803, 8.756, -11.761], [-2.729, 6.856, -11.842], [-0.756, 3.982, -11.616], [2.13, 5.765, -9.993], [-2.104, 9.999, -10.104], [1.926, 2.517, -9.893], [-1.957, 5.718, -9.697], [-4.011, 10.065, -8.4], [0.113, 6.014, -8.316], [-4.112, 5.906, -8.35], [0.007, 2.035, -8.277], [-0.037, 7.992, -6.978], [-4.029, 7.992, -7.11], [0.045, 0.013, -7.016], [-0.001, 4.015, -6.981], [-2.055, 7.998, -5.726], [-5.975, 8.003, -5.717], [2.025, 4.001, -5.709], [-2.016, 4.013, -5.697], [-2.001, 6.003, -4.164], [-6.003, 6.003, -4.164], [2.001, 2.001, -4.164], [2.001, 6.003, -4.164], [0.0, 6.003, -2.616], [-4.002, 6.003, -2.616], [-4.002, 10.005, -2.616], [0.0, 2.001, -2.616], [0.0, 8.004, -1.308], [-4.002, 8.004, -1.308], [0.0, 0.0, -1.308], [0.0, 4.002, -1.308], [-2.001, 8.004, 0.0], [-6.003, 8.004, 0.0], [2.001, 4.002, 0.0], [-2.001, 4.002, 0.0], [-2.001, 6.003, 1.549], [-6.003, 6.003, 1.549], [2.001, 2.001, 1.549], [2.001, 6.003, 1.549], [0.0, 6.003, 3.098], [-4.002, 6.003, 3.098], [-4.002, 10.005, 3.098], [0.0, 2.001, 3.098], [0.0, 8.004, 4.406], [-4.002, 8.004, 4.406], [0.0, 0.0, 4.406], [0.0, 4.002, 4.406], [-2.007, 7.979, 5.774], [-6.022, 8.097, 5.718], [2.039, 4.066, 5.692], [-2.022, 3.908, 5.678], [-5.996, 6.097, 7.22], [-1.965, 5.858, 7.24], [1.887, 2.12, 7.276], [-1.958, 1.993, 7.377], [-4.033, 5.833, 8.786], [0.008, 5.137, 8.791], [-4.057, 10.024, 8.754], [0.023, 2.878, 8.893], [-3.426, 7.952, 9.765], [-0.989, 8.273, 10.135], [-4.325, 11.306, 10.539], [1.938, 4.946, 10.737], [-0.25, 6.186, 10.827], [0.479, 2.232, 11.391], [-1.865, 4.942, 11.798], [-4.543, 7.913, 11.805], [-4.19, 4.746, 12.263], [-6.802, 7.832, 12.294], [-1.821, 2.764, 12.449], [-5.185, 10.132, 12.354], [-2.537, 7.005, 12.67], [0.526, 4.35, 12.808], [-2.634, 9.504, 13.565], [2.944, 4.4, 13.75], [-0.064, 6.723, 13.846], [-5.954, 8.901, 14.672], [-0.89, 3.389, 14.905], [-3.572, 5.915, 14.802], [-0.219, 1.062, 16.175], [-3.026, 3.837, 16.393], [-5.865, 6.588, 15.979], [1.566, 3.275, 15.802], [-1.098, 5.869, 16.023], [-3.63, 8.354, 15.854], [1.273, 5.431, 17.296], [-1.459, 8.191, 17.289], [-4.225, 10.62, 17.156], [0.736, 2.365, 18.274], [-1.832, 5.044, 18.433], [-4.717, 7.486, 18.219], [0.326, 4.465, 19.829], [-2.48, 7.35, 19.675], [-5.002, 9.804, 19.592], [-1.726, 2.518, 19.459], [-4.228, 5.099, 19.438], [-7.161, 7.948, 19.2], [2.739, 4.222, 20.821], [-0.035, 6.884, 20.819], [-2.505, 9.815, 20.584], [-0.912, 3.254, 21.893], [-3.387, 6.052, 21.839], [-6.142, 8.9, 21.767], [-0.282, 1.023, 23.264], [-3.102, 3.844, 23.249], [-5.805, 6.592, 23.006], [1.441, 3.308, 22.963], [-0.886, 5.642, 23.003], [-3.671, 8.53, 22.514]]}}, {"contact_face": "(100)", "contact_strains_percent": [3.1, -6.2], "area_angstrom2": 96.1, "formula": "Ga24In25P55Rh40Sb32", "electron_barrier_eV": 0.93, "hole_barrier_eV": 0.81, "interface_energy_J_per_m2": 0.67, "k_mesh": [4, 2, 1], "largest_force_eV_per_angstrom": 0.058, "relaxation_settled": true, "thickest_mixed_layer_angstrom": 0.1, "contact_atoms": 72, "contact_atoms_over_3.6_angstrom_from_the_semiconductors": 42, "structure_from_the_learned_potential": {"lattice_angstrom": [[8.004, 0.0, 0.0], [0.0, 12.006, 0.0], [-1.596, -4.996, 38.1]], "species": ["Rh", "Rh", "Rh", "Rh", "Rh", "Rh", "Rh", "Rh", "Sb", "Sb", "Sb", "Sb", "Sb", "Sb", "Sb", "Sb", "Rh", "Rh", "Rh", "Rh", "Rh", "Rh", "Rh", "Rh", "P", "P", "P", "P", "P", "P", "In", "In", "In", "In", "In", "In", "P", "P", "P", "P", "P", "P", "Ga", "Ga", "Ga", "Ga", "Ga", "Ga", "P", "P", "P", "P", "P", "P", "In", "In", "In", "In", "In", "In", "P", "P", "P", "P", "P", "P", "Ga", "Ga", "Ga", "Ga", "Ga", "Ga", "P", "P", "P", "P", "P", "P", "In", "In", "In", "In", "In", "In", "P", "P", "P", "P", "P", "P", "Ga", "Ga", "Ga", "Ga", "Ga", "Ga", "P", "P", "P", "P", "P", "P", "In", "In", "In", "In", "In", "In", "P", "P", "P", "P", "P", "P", "Ga", "Ga", "Ga", "Ga", "Ga", "Ga", "P", "P", "P", "P", "In", "P", "P", "P", "Rh", "Rh", "Rh", "Rh", "Rh", "Rh", "Rh", "Rh", "Sb", "Sb", "Sb", "Sb", "Sb", "Sb", "Sb", "Sb", "Rh", "Rh", "Rh", "Rh", "Rh", "Rh", "Rh", "Rh", "Sb", "Sb", "Sb", "Sb", "Sb", "Sb", "Sb", "Sb", "Rh", "Rh", "Rh", "Rh", "Rh", "Rh", "Rh", "Rh", "Sb", "Sb", "Sb", "Sb", "Sb", "Sb", "Sb", "Sb"], "cartesian_positions_angstrom": [[4.026, 7.203, -15.77], [8.004, 7.203, -15.772], [7.987, 1.238, -15.701], [4.041, 1.239, -15.704], [2.009, 10.885, -15.637], [6.012, 10.894, -15.636], [2.015, 4.932, -15.576], [6.015, 4.959, -15.471], [6.012, 8.48, -14.585], [2.009, 8.446, -14.582], [2.01, 2.474, -14.532], [6.009, 2.552, -14.376], [0.008, 11.399, -13.832], [4.011, 11.401, -13.833], [4.091, 5.606, -13.58], [7.932, 5.604, -13.58], [4.025, 8.068, -12.779], [7.993, 8.066, -12.78], [8.015, 1.813, -12.688], [3.995, 1.817, -12.686], [2.012, 4.176, -12.624], [2.008, 10.309, -12.603], [6.01, 10.318, -12.586], [6.01, 3.862, -11.94], [6.006, 0.606, -11.858], [2.005, 0.607, -11.834], [2.005, 8.067, -11.582], [6.007, 8.068, -11.555], [3.758, 3.552, -11.199], [0.26, 3.551, -11.206], [6.012, 5.849, -10.104], [2.012, 5.889, -10.134], [2.0, 10.108, -9.928], [6.002, 10.113, -9.916], [5.996, 2.045, -9.757], [1.991, 1.902, -9.621], [8.015, 5.989, -8.472], [4.007, 5.99, -8.47], [0.001, 10.063, -8.365], [4.0, 10.064, -8.365], [4.036, 1.986, -8.163], [7.956, 1.985, -8.158], [-0.016, -0.032, -6.948], [0.005, 4.083, -7.022], [0.011, 7.974, -7.109], [4.014, 11.975, -6.949], [4.005, 4.083, -7.023], [4.001, 7.975, -7.109], [6.002, -0.021, -5.666], [6.007, 4.025, -5.715], [6.008, 8.001, -5.772], [2.001, 11.996, -5.688], [2.005, 4.02, -5.716], [2.006, 8.004, -5.764], [6.003, 10.005, -4.164], [6.003, 2.001, -4.164], [6.003, 6.003, -4.164], [2.001, 10.005, -4.164], [2.001, 2.001, -4.164], [2.001, 6.003, -4.164], [8.004, 10.005, -2.616], [0.0, 2.001, -2.616], [0.0, 6.003, -2.616], [4.002, 10.005, -2.616], [4.002, 2.001, -2.616], [4.002, 6.003, -2.616], [0.0, 0.0, -1.308], [0.0, 4.002, -1.308], [0.0, 8.004, -1.308], [4.002, 12.006, -1.308], [4.002, 4.002, -1.308], [4.002, 8.004, -1.308], [6.003, 0.0, 0.0], [6.003, 4.002, 0.0], [6.003, 8.004, 0.0], [2.001, 12.006, 0.0], [2.001, 4.002, 0.0], [2.001, 8.004, 0.0], [6.003, 10.005, 1.549], [6.003, 2.001, 1.549], [6.003, 6.003, 1.549], [2.001, 10.005, 1.549], [2.001, 2.001, 1.549], [2.001, 6.003, 1.549], [8.004, 10.005, 3.098], [0.0, 2.001, 3.098], [0.0, 6.003, 3.098], [4.002, 10.005, 3.098], [4.002, 2.001, 3.098], [4.002, 6.003, 3.098], [0.0, 0.0, 4.406], [0.0, 4.002, 4.406], [0.0, 8.004, 4.406], [4.002, 12.006, 4.406], [4.002, 4.002, 4.406], [4.002, 8.004, 4.406], [5.994, 0.005, 5.716], [5.99, 3.991, 5.693], [6.008, 8.019, 5.708], [2.003, 12.006, 5.73], [2.023, 3.948, 5.715], [1.995, 8.012, 5.716], [2.052, 5.973, 7.212], [6.041, 5.997, 7.22], [5.996, 10.019, 7.273], [5.932, 2.007, 7.271], [1.912, 10.015, 7.29], [2.059, 1.968, 7.336], [0.052, 6.055, 8.725], [7.962, 2.171, 8.739], [4.05, 5.876, 8.748], [3.952, 9.858, 8.781], [7.941, 10.145, 8.913], [4.04, 1.809, 9.028], [4.062, 7.85, 10.073], [0.04, 8.013, 10.076], [0.022, 0.261, 10.098], [0.03, 4.14, 10.138], [4.111, 3.967, 10.204], [4.129, 11.63, 10.28], [6.073, 7.727, 11.331], [2.063, 7.753, 11.367], [2.07, 4.22, 11.443], [6.098, 4.108, 11.509], [2.016, 1.269, 11.566], [1.662, 10.264, 11.831], [5.444, 10.924, 12.164], [6.934, 0.53, 12.251], [6.178, 6.015, 12.788], [2.167, 6.017, 12.844], [3.354, 11.384, 12.896], [6.219, 8.98, 13.252], [6.437, 2.641, 13.266], [2.252, 3.116, 13.437], [2.145, 8.758, 13.497], [0.448, 11.189, 13.533], [0.136, 7.286, 14.214], [4.282, 7.378, 14.217], [4.262, 1.587, 14.272], [0.47, 1.65, 14.577], [6.364, 4.675, 15.182], [6.444, 10.664, 15.277], [2.381, 4.855, 15.28], [2.447, 10.663, 15.294], [6.422, 2.231, 16.281], [6.423, 8.229, 16.306], [2.459, 2.285, 16.33], [2.469, 8.245, 16.386], [4.452, 11.966, 16.389], [4.428, 5.964, 16.447], [0.345, 5.949, 16.46], [0.441, 11.9, 16.514], [0.414, 9.434, 17.533], [0.396, 3.511, 17.52], [4.442, 9.49, 17.538], [4.439, 3.517, 17.515], [2.407, 6.507, 18.275], [2.44, 0.483, 18.223], [6.399, 6.52, 18.262], [6.413, 0.475, 18.23], [2.417, 8.95, 19.391], [2.404, 2.919, 19.305], [6.421, 8.96, 19.386], [6.411, 2.918, 19.3], [0.402, 5.264, 19.471], [0.419, 11.237, 19.48], [4.406, 5.256, 19.47], [4.422, 11.249, 19.488], [0.412, 7.708, 20.604], [0.413, 1.657, 20.568], [4.418, 7.714, 20.598], [4.412, 1.663, 20.579], [2.41, 4.656, 21.226], [2.432, 10.726, 21.32], [6.412, 4.657, 21.223], [6.404, 10.727, 21.324]]}, "structure_relaxed_in_r2scan": {"lattice_angstrom": [[8.004, 0.0, 0.0], [0.0, 12.006, 0.0], [-1.622, -5.058, 38.14]], "species": ["Rh", "Rh", "Rh", "Rh", "Rh", "Rh", "Rh", "Rh", "Sb", "Sb", "Sb", "Sb", "Sb", "Sb", "Sb", "Sb", "Rh", "Rh", "Rh", "Rh", "Rh", "Rh", "Rh", "Rh", "P", "P", "P", "P", "P", "P", "In", "In", "In", "In", "In", "In", "P", "P", "P", "P", "P", "P", "Ga", "Ga", "Ga", "Ga", "Ga", "Ga", "P", "P", "P", "P", "P", "P", "In", "In", "In", "In", "In", "In", "P", "P", "P", "P", "P", "P", "Ga", "Ga", "Ga", "Ga", "Ga", "Ga", "P", "P", "P", "P", "P", "P", "In", "In", "In", "In", "In", "In", "P", "P", "P", "P", "P", "P", "Ga", "Ga", "Ga", "Ga", "Ga", "Ga", "P", "P", "P", "P", "P", "P", "In", "In", "In", "In", "In", "In", "P", "P", "P", "P", "P", "P", "Ga", "Ga", "Ga", "Ga", "Ga", "Ga", "P", "P", "P", "P", "In", "P", "P", "P", "Rh", "Rh", "Rh", "Rh", "Rh", "Rh", "Rh", "Rh", "Sb", "Sb", "Sb", "Sb", "Sb", "Sb", "Sb", "Sb", "Rh", "Rh", "Rh", "Rh", "Rh", "Rh", "Rh", "Rh", "Sb", "Sb", "Sb", "Sb", "Sb", "Sb", "Sb", "Sb", "Rh", "Rh", "Rh", "Rh", "Rh", "Rh", "Rh", "Rh", "Sb", "Sb", "Sb", "Sb", "Sb", "Sb", "Sb", "Sb"], "cartesian_positions_angstrom": [[4.006, 7.27, -15.868], [8.004, 7.268, -15.863], [7.955, 1.281, -15.702], [4.055, 1.286, -15.713], [2.004, 10.943, -15.698], [6.004, 10.967, -15.68], [2.011, 5.01, -15.666], [6.007, 5.041, -15.448], [6.004, 8.534, -14.609], [2.003, 8.501, -14.62], [2.003, 2.514, -14.583], [6.005, 2.638, -14.372], [-0.0, 11.439, -13.827], [4.005, 11.443, -13.831], [3.997, 5.712, -13.712], [8.015, 5.715, -13.706], [4.034, 8.121, -12.791], [7.976, 8.126, -12.786], [8.006, 1.871, -12.713], [4.002, 1.872, -12.717], [2.004, 4.25, -12.721], [2.004, 10.326, -12.659], [6.002, 10.358, -12.602], [6.003, 3.648, -11.74], [6.004, 0.651, -11.85], [2.003, 0.609, -11.829], [2.004, 8.086, -11.605], [6.003, 8.013, -11.583], [3.705, 3.596, -11.221], [0.296, 3.6, -11.224], [6.004, 5.76, -10.068], [2.003, 5.836, -10.183], [2.003, 10.18, -9.982], [6.004, 10.11, -9.947], [6.004, 1.979, -9.649], [2.004, 2.028, -9.674], [8.029, 5.985, -8.477], [3.979, 5.984, -8.476], [0.011, 10.058, -8.396], [3.994, 10.057, -8.396], [4.003, 1.945, -8.14], [8.006, 1.946, -8.143], [-0.008, -0.061, -6.941], [0.005, 4.061, -7.027], [0.01, 7.974, -7.119], [4.013, 11.944, -6.94], [3.999, 4.06, -7.026], [3.993, 7.974, -7.119], [6.005, -0.026, -5.664], [6.004, 4.022, -5.718], [6.004, 8.001, -5.778], [2.002, 11.986, -5.678], [2.002, 4.018, -5.712], [2.002, 8.005, -5.764], [6.003, 10.005, -4.164], [6.003, 2.001, -4.164], [6.003, 6.003, -4.164], [2.001, 10.005, -4.164], [2.001, 2.001, -4.164], [2.001, 6.003, -4.164], [8.004, 10.005, -2.616], [0.0, 2.001, -2.616], [0.0, 6.003, -2.616], [4.002, 10.005, -2.616], [4.002, 2.001, -2.616], [4.002, 6.003, -2.616], [0.0, 0.0, -1.308], [0.0, 4.002, -1.308], [0.0, 8.004, -1.308], [4.002, 12.006, -1.308], [4.002, 4.002, -1.308], [4.002, 8.004, -1.308], [6.003, 0.0, 0.0], [6.003, 4.002, 0.0], [6.003, 8.004, 0.0], [2.001, 12.006, 0.0], [2.001, 4.002, 0.0], [2.001, 8.004, 0.0], [6.003, 10.005, 1.549], [6.003, 2.001, 1.549], [6.003, 6.003, 1.549], [2.001, 10.005, 1.549], [2.001, 2.001, 1.549], [2.001, 6.003, 1.549], [8.004, 10.005, 3.098], [0.0, 2.001, 3.098], [0.0, 6.003, 3.098], [4.002, 10.005, 3.098], [4.002, 2.001, 3.098], [4.002, 6.003, 3.098], [0.0, 0.0, 4.406], [0.0, 4.002, 4.406], [0.0, 8.004, 4.406], [4.002, 12.006, 4.406], [4.002, 4.002, 4.406], [4.002, 8.004, 4.406], [5.997, 0.003, 5.716], [5.992, 3.993, 5.698], [6.01, 8.032, 5.714], [2.006, 12.007, 5.731], [2.026, 3.952, 5.72], [1.997, 8.017, 5.72], [2.058, 5.977, 7.22], [6.05, 6.005, 7.22], [6.009, 10.03, 7.294], [5.958, 2.001, 7.269], [1.923, 10.017, 7.298], [2.086, 1.968, 7.341], [0.057, 6.06, 8.737], [7.991, 2.166, 8.739], [4.063, 5.894, 8.754], [3.963, 9.867, 8.799], [7.961, 10.146, 8.928], [4.072, 1.816, 9.017], [4.051, 7.853, 10.086], [0.042, 8.016, 10.092], [0.09, 0.271, 10.116], [0.059, 4.129, 10.132], [4.103, 3.967, 10.183], [4.086, 11.656, 10.302], [6.066, 7.719, 11.347], [2.053, 7.726, 11.376], [2.084, 4.227, 11.441], [6.111, 4.118, 11.495], [2.069, 1.184, 11.712], [1.762, 10.28, 11.804], [5.595, 10.891, 12.056], [6.961, 0.58, 12.261], [6.166, 5.995, 12.792], [2.193, 6.015, 12.859], [3.529, 11.231, 12.939], [6.153, 8.905, 13.344], [6.414, 2.725, 13.323], [2.251, 3.147, 13.457], [2.124, 8.739, 13.512], [0.474, 11.163, 13.495], [0.1, 7.308, 14.234], [4.231, 7.367, 14.272], [4.239, 1.66, 14.23], [0.466, 1.672, 14.525], [6.337, 4.705, 15.182], [6.421, 10.651, 15.234], [2.35, 4.887, 15.282], [2.378, 10.647, 15.297], [6.398, 2.245, 16.283], [6.385, 8.253, 16.343], [2.422, 2.266, 16.346], [2.411, 8.257, 16.416], [4.414, 11.986, 16.272], [4.401, 5.986, 16.487], [0.304, 5.986, 16.479], [0.383, 11.932, 16.477], [0.37, 9.46, 17.534], [0.378, 3.518, 17.493], [4.404, 9.51, 17.51], [4.406, 3.517, 17.484], [2.379, 6.509, 18.286], [2.411, 0.469, 18.204], [6.377, 6.528, 18.283], [6.359, 0.472, 18.195], [2.387, 8.962, 19.421], [2.389, 2.925, 19.302], [6.384, 8.974, 19.409], [6.382, 2.927, 19.29], [0.374, 5.252, 19.464], [0.375, 11.239, 19.459], [4.381, 5.246, 19.461], [4.388, 11.233, 19.477], [0.375, 7.714, 20.612], [0.382, 1.669, 20.523], [4.388, 7.717, 20.6], [4.387, 1.651, 20.553], [2.387, 4.67, 21.219], [2.422, 10.726, 21.335], [6.379, 4.67, 21.218], [6.352, 10.724, 21.34]]}}, {"contact_face": "(010)", "contact_strains_percent": [5.5, -1.1], "area_angstrom2": 80.1, "formula": "Ga20In25P40Rh31Sb32", "electron_barrier_eV": 1.0, "hole_barrier_eV": 0.73, "interface_energy_J_per_m2": 0.86, "k_mesh": [4, 4, 1], "largest_force_eV_per_angstrom": 0.112, "relaxation_settled": true, "thickest_mixed_layer_angstrom": 0.0, "contact_atoms": 63, "contact_atoms_over_3.6_angstrom_from_the_semiconductors": 48, "structure_from_the_learned_potential": {"lattice_angstrom": [[4.002, 8.004, 0.0], [-8.004, 4.002, 0.0], [1.266, -4.044, 40.358]], "species": ["Sb", "Rh", "Rh", "Sb", "Sb", "Rh", "Rh", "Sb", "Rh", "Rh", "Sb", "Sb", "Rh", "Rh", "Sb", "Sb", "In", "In", "In", "In", "In", "P", "P", "P", "P", "P", "Ga", "Ga", "Ga", "Ga", "Ga", "P", "P", "P", "P", "P", "In", "In", "In", "In", "In", "P", "P", "P", "P", "P", "Ga", "Ga", "Ga", "Ga", "Ga", "P", "P", "P", "P", "P", "In", "In", "In", "In", "In", "P", "P", "P", "P", "P", "Ga", "Ga", "Ga", "Ga", "Ga", "P", "P", "P", "P", "P", "In", "In", "In", "In", "In", "P", "P", "P", "P", "P", "Ga", "Ga", "Ga", "Ga", "Ga", "P", "P", "P", "P", "P", "In", "In", "In", "In", "In", "Sb", "Sb", "Rh", "Rh", "Sb", "Rh", "Sb", "Rh", "Sb", "Sb", "Sb", "Rh", "Rh", "Sb", "Rh", "Rh", "Rh", "Rh", "Rh", "Sb", "Sb", "Sb", "Sb", "Rh", "Rh", "Sb", "Sb", "Rh", "Rh", "Sb", "Sb", "Rh", "Rh", "Rh", "Rh", "Sb", "Sb", "Sb", "Sb", "Rh", "Rh", "Sb", "Sb", "Rh", "Rh", "Sb", "Sb"], "cartesian_positions_angstrom": [[-1.548, 8.977, -14.011], [-1.925, 6.289, -14.007], [0.82, 7.898, -13.997], [2.753, 5.958, -13.94], [-3.222, 4.012, -13.898], [-5.112, 5.983, -13.909], [0.06, 0.298, -13.887], [0.425, 3.001, -13.833], [-3.214, 9.9, -12.29], [-4.178, 2.26, -12.253], [-1.746, 1.086, -12.108], [0.039, 6.138, -12.114], [-1.363, 3.855, -12.08], [2.007, 4.224, -12.05], [-5.976, 4.25, -12.037], [-3.52, 7.287, -12.034], [-6.1, 6.371, -10.015], [-1.902, 9.796, -10.004], [-2.063, 5.613, -9.948], [2.053, 5.619, -9.818], [-2.004, 2.597, -9.723], [-4.08, 5.998, -8.389], [-3.917, 10.009, -8.364], [-0.015, 5.992, -8.342], [-0.022, 10.012, -8.315], [0.022, 2.042, -8.312], [-4.07, 4.044, -7.016], [-3.964, 7.987, -7.045], [0.007, 0.016, -7.048], [0.012, 4.027, -6.976], [0.028, 7.978, -7.028], [-6.033, 4.003, -5.699], [2.037, 4.006, -5.712], [2.019, 7.999, -5.726], [-2.033, 4.005, -5.721], [-1.978, 8.0, -5.724], [-2.001, 10.005, -4.164], [-6.003, 6.003, -4.164], [2.001, 6.003, -4.164], [-2.001, 2.001, -4.164], [-2.001, 6.003, -4.164], [0.0, 10.005, -2.616], [-4.002, 6.003, -2.616], [-4.002, 10.005, -2.616], [0.0, 2.001, -2.616], [0.0, 6.003, -2.616], [-4.002, 4.002, -1.308], [-4.002, 8.004, -1.308], [0.0, 0.0, -1.308], [0.0, 4.002, -1.308], [0.0, 8.004, -1.308], [-6.003, 4.002, 0.0], [2.001, 4.002, 0.0], [2.001, 8.004, 0.0], [-2.001, 4.002, 0.0], [-2.001, 8.004, 0.0], [-2.001, 10.005, 1.549], [-6.003, 6.003, 1.549], [2.001, 6.003, 1.549], [-2.001, 2.001, 1.549], [-2.001, 6.003, 1.549], [0.0, 10.005, 3.098], [-4.002, 6.003, 3.098], [-4.002, 10.005, 3.098], [0.0, 2.001, 3.098], [0.0, 6.003, 3.098], [-4.002, 4.002, 4.406], [-4.002, 8.004, 4.406], [0.0, 0.0, 4.406], [0.0, 4.002, 4.406], [0.0, 8.004, 4.406], [-6.002, 3.987, 5.717], [2.001, 4.0, 5.706], [2.003, 8.012, 5.716], [-2.002, 3.98, 5.716], [-2.001, 8.009, 5.701], [-2.005, 6.002, 7.232], [2.033, 6.006, 7.254], [-6.033, 6.0, 7.25], [-1.996, 9.989, 7.278], [-2.017, 1.994, 7.298], [0.006, 5.999, 8.757], [-4.011, 6.037, 8.771], [-0.001, 1.956, 8.836], [-3.991, 9.991, 8.843], [-0.022, 9.999, 8.862], [0.027, 4.013, 10.054], [-4.061, 4.077, 10.091], [0.043, 7.936, 10.124], [-4.026, 7.988, 10.142], [-3.986, 11.962, 10.196], [-2.014, 3.998, 11.296], [1.961, 3.929, 11.436], [-1.983, 7.978, 11.452], [2.008, 7.913, 11.492], [-5.983, 4.076, 11.541], [-1.222, 9.983, 12.812], [-2.051, 5.917, 12.924], [-2.118, 2.067, 12.926], [2.164, 5.83, 13.155], [-6.624, 6.064, 13.198], [-0.314, 4.918, 15.06], [-3.916, 6.119, 15.132], [-0.578, 2.254, 15.135], [0.21, 9.865, 15.165], [2.09, 7.951, 15.211], [-5.893, 7.893, 15.227], [-2.284, 10.898, 15.277], [-4.718, 4.236, 16.872], [-4.33, 9.131, 16.891], [-2.32, 3.14, 16.938], [-0.715, 8.171, 16.92], [-1.961, 5.866, 16.997], [-3.991, 11.887, 17.064], [-6.693, 6.148, 17.016], [1.213, 6.182, 17.032], [-5.877, 7.892, 18.884], [0.126, 9.894, 18.841], [-2.658, 8.26, 18.814], [-0.69, 2.233, 18.885], [-0.29, 4.95, 18.887], [-2.256, 10.982, 18.882], [-3.941, 5.944, 18.852], [2.014, 7.927, 18.874], [1.246, 6.207, 20.771], [-4.764, 4.216, 20.762], [-0.704, 8.168, 20.741], [-6.7, 6.171, 20.758], [-1.985, 5.869, 20.75], [-3.987, 11.87, 20.754], [-4.342, 9.14, 20.741], [-2.363, 3.141, 20.755], [-5.884, 7.904, 22.64], [0.101, 9.896, 22.631], [-2.662, 8.242, 22.643], [-0.677, 2.248, 22.643], [-0.294, 4.98, 22.65], [-2.31, 10.961, 22.64], [-3.95, 5.947, 22.649], [2.052, 7.948, 22.647], [1.258, 6.24, 24.531], [-4.789, 4.194, 24.515], [-0.698, 8.199, 24.56], [-6.702, 6.134, 24.491], [-1.98, 5.885, 24.539], [-3.982, 11.84, 24.546], [-4.342, 9.139, 24.541], [-2.379, 3.148, 24.513]]}, "structure_relaxed_in_r2scan": {"lattice_angstrom": [[4.002, 8.004, 0.0], [-8.004, 4.002, 0.0], [1.287, -4.019, 40.361]], "species": ["Sb", "Rh", "Rh", "Sb", "Sb", "Rh", "Rh", "Sb", "Rh", "Rh", "Sb", "Sb", "Rh", "Rh", "Sb", "Sb", "In", "In", "In", "In", "In", "P", "P", "P", "P", "P", "Ga", "Ga", "Ga", "Ga", "Ga", "P", "P", "P", "P", "P", "In", "In", "In", "In", "In", "P", "P", "P", "P", "P", "Ga", "Ga", "Ga", "Ga", "Ga", "P", "P", "P", "P", "P", "In", "In", "In", "In", "In", "P", "P", "P", "P", "P", "Ga", "Ga", "Ga", "Ga", "Ga", "P", "P", "P", "P", "P", "In", "In", "In", "In", "In", "P", "P", "P", "P", "P", "Ga", "Ga", "Ga", "Ga", "Ga", "P", "P", "P", "P", "P", "In", "In", "In", "In", "In", "Sb", "Sb", "Rh", "Rh", "Sb", "Rh", "Sb", "Rh", "Sb", "Sb", "Sb", "Rh", "Rh", "Sb", "Rh", "Rh", "Rh", "Rh", "Rh", "Sb", "Sb", "Sb", "Sb", "Rh", "Rh", "Sb", "Sb", "Rh", "Rh", "Sb", "Sb", "Rh", "Rh", "Rh", "Rh", "Sb", "Sb", "Sb", "Sb", "Rh", "Rh", "Sb", "Sb", "Rh", "Rh", "Sb", "Sb"], "cartesian_positions_angstrom": [[-1.542, 8.962, -13.999], [-1.938, 6.277, -14.02], [0.833, 7.907, -14.045], [2.735, 5.957, -13.935], [-3.25, 4.012, -13.892], [-5.142, 5.967, -13.915], [0.058, 0.271, -13.885], [0.412, 2.99, -13.802], [-3.192, 9.895, -12.297], [-4.168, 2.26, -12.245], [-1.763, 1.048, -12.079], [0.026, 6.153, -12.091], [-1.373, 3.857, -12.102], [2.048, 4.235, -12.075], [-5.993, 4.242, -12.012], [-3.521, 7.272, -11.989], [-6.07, 6.392, -10.011], [-1.898, 9.78, -9.991], [-2.076, 5.623, -9.937], [2.051, 5.611, -9.83], [-1.987, 2.644, -9.735], [-4.075, 5.981, -8.37], [-3.914, 10.012, -8.377], [-0.023, 5.995, -8.34], [0.007, 10.0, -8.337], [0.031, 2.047, -8.318], [-4.08, 4.034, -7.021], [-3.959, 7.978, -7.042], [0.001, 0.019, -7.05], [0.002, 4.026, -6.978], [0.036, 7.969, -7.041], [-6.037, 3.997, -5.701], [2.027, 4.017, -5.714], [2.012, 8.001, -5.728], [-2.045, 3.995, -5.717], [-1.963, 8.009, -5.725], [-2.001, 10.005, -4.164], [-6.003, 6.003, -4.164], [2.001, 6.003, -4.164], [-2.001, 2.001, -4.164], [-2.001, 6.003, -4.164], [0.0, 10.005, -2.616], [-4.002, 6.003, -2.616], [-4.002, 10.005, -2.616], [0.0, 2.001, -2.616], [0.0, 6.003, -2.616], [-4.002, 4.002, -1.308], [-4.002, 8.004, -1.308], [0.0, 0.0, -1.308], [0.0, 4.002, -1.308], [0.0, 8.004, -1.308], [-6.003, 4.002, 0.0], [2.001, 4.002, 0.0], [2.001, 8.004, 0.0], [-2.001, 4.002, 0.0], [-2.001, 8.004, 0.0], [-2.001, 10.005, 1.549], [-6.003, 6.003, 1.549], [2.001, 6.003, 1.549], [-2.001, 2.001, 1.549], [-2.001, 6.003, 1.549], [0.0, 10.005, 3.098], [-4.002, 6.003, 3.098], [-4.002, 10.005, 3.098], [0.0, 2.001, 3.098], [0.0, 6.003, 3.098], [-4.002, 4.002, 4.406], [-4.002, 8.004, 4.406], [0.0, 0.0, 4.406], [0.0, 4.002, 4.406], [0.0, 8.004, 4.406], [-6.008, 4.001, 5.714], [2.001, 4.01, 5.703], [2.003, 8.017, 5.725], [-2.006, 3.984, 5.708], [-2.002, 8.008, 5.7], [-2.006, 6.0, 7.224], [2.026, 6.005, 7.258], [-6.032, 6.01, 7.25], [-2.007, 9.995, 7.266], [-2.022, 2.008, 7.306], [-0.002, 6.003, 8.76], [-4.005, 6.052, 8.763], [0.003, 1.971, 8.842], [-3.995, 9.991, 8.839], [-0.044, 10.015, 8.842], [0.009, 4.027, 10.075], [-4.089, 4.086, 10.081], [0.022, 7.957, 10.1], [-4.022, 7.995, 10.143], [-3.991, 11.968, 10.186], [-2.042, 4.005, 11.292], [1.973, 3.935, 11.477], [-1.991, 7.988, 11.442], [1.983, 7.946, 11.437], [-6.002, 4.08, 11.533], [-1.165, 9.99, 12.775], [-2.048, 5.922, 12.91], [-2.097, 2.07, 12.924], [2.112, 5.916, 13.098], [-6.626, 6.046, 13.212], [-0.314, 4.964, 15.062], [-3.899, 6.117, 15.144], [-0.579, 2.295, 15.162], [0.227, 9.873, 15.168], [2.135, 7.961, 15.223], [-5.911, 7.889, 15.264], [-2.242, 10.967, 15.243], [-4.675, 4.254, 16.931], [-4.294, 9.146, 16.885], [-2.307, 3.155, 16.951], [-0.692, 8.181, 16.92], [-1.945, 5.898, 17.018], [-3.954, 11.93, 17.092], [-6.67, 6.174, 17.037], [1.245, 6.18, 17.062], [-5.871, 7.905, 18.893], [0.134, 9.902, 18.891], [-2.652, 8.273, 18.84], [-0.679, 2.255, 18.895], [-0.29, 4.971, 18.904], [-2.254, 10.996, 18.902], [-3.928, 5.96, 18.889], [2.029, 7.934, 18.875], [1.281, 6.234, 20.787], [-4.724, 4.243, 20.781], [-0.68, 8.181, 20.745], [-6.682, 6.194, 20.771], [-1.948, 5.882, 20.779], [-3.958, 11.888, 20.774], [-4.322, 9.155, 20.742], [-2.335, 3.152, 20.768], [-5.869, 7.912, 22.663], [0.089, 9.903, 22.627], [-2.676, 8.263, 22.641], [-0.675, 2.263, 22.665], [-0.28, 4.997, 22.673], [-2.308, 10.985, 22.656], [-3.937, 5.951, 22.671], [2.063, 7.966, 22.661], [1.292, 6.268, 24.532], [-4.768, 4.213, 24.529], [-0.678, 8.223, 24.558], [-6.679, 6.154, 24.505], [-1.952, 5.902, 24.554], [-3.958, 11.868, 24.564], [-4.3, 9.167, 24.554], [-2.367, 3.154, 24.519]]}}], "notes_on_the_results": {"notes": ["in cells 1, 2 and 3 the two interfaces together are rich in the semiconductor's anions, as the search could choose among a face's endings and add atoms; a real contact with fewer to draw on could have another barrier", "in 1 of its 4 cells the two crystals have mixed, so the interface isn't abrupt: the barrier there is that of the mixed layer found, and not of the contact's own crystal and face, and the interface energy includes the heat of that reaction, as far as this thin cell and short search let it go", "the search could add or remove atoms at the chemical potentials given, as if from a reservoir, and the interface energy includes what that gained; had the two crystals been their only source, with pure elements left over or the alloy's proportions shifted, the same cells would give 1.20 J/m², or less if those elements reacted in turn", "along (001) this ordered alloy is a stack of pure planes, and the search tried only three of each face's four endings, so which parent compound's layer meets the contact, and a surplus of up to a plane, may come from that limit or from only a slight preference"]}, "run_times": ["structure search with the learned potential PET-MAD, 4 runs (121 to 194 atoms): 657 to 1,077 s each on 16 vCPUs (AMD EPYC).", "r²SCAN relaxation in our DFT code, 4 runs (121 to 194 atoms): 143 to 695 s each on 16 vCPUs (AMD EPYC, Intel Xeon).", "r²SCAN single point in our DFT code (194 atoms): 503 s on 60 vCPUs (Intel Xeon).", "r²SCAN single point in our DFT code, 2 runs (121 to 176 atoms): 225 to 257 s each on 16 vCPUs (AMD EPYC, Intel Xeon).", "r²SCAN single point in our DFT code (148 atoms): 186 s on 60 vCPUs (Intel Xeon)."]}